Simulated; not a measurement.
{"formula": "CaZnGe2O6", "space_group": "C2/c", "property": "point defect", "of": {"defect": "Sb on Ge's site"}, "method": {"name": "HSE06 supercell at one k-point, with the atoms held where r²SCAN left them after a search in PBEsol, and corrected for its size", "program": "VASP 6.6.1, with our DFT code for the band gap and the permittivities, and pydefect 0.10.1 for the correction"}, "notes": ["Charges from +1 to −1 were calculated, in a supercell of 80 atoms whose images lie 10.2 Å apart. There, at one mean-value k-point, away from Γ, VASP relaxed twelve defect structures with PBEsol, and then, with r²SCAN, the best at each charge that the defect held. A relaxation stops, often at its first step in the second functional, once it is predicted to gain under 4 meV more in the first or 8 meV in the second, and that gain is counted. One that runs out of steps may have up to 50 meV left. The size correction (after Kumagai and Oba) uses a static permittivity of 9.9 to 10.4 by axis.", "Only the nearest neighbours are listed, so longer bonds may be left out.", "The remaining notes are on the crystal's structure and ground state.", "The gap in r²SCAN is typically 20 to 30% too narrow, by our tests."], "caution": "Some of these results are doubtful; see the notes after them.", "structure": {"cell": {"a": 10.173, "b": 8.958, "c": 5.434, "beta": 105.26}, "sites": [["Ca", "4e", 0, 0.1956, 0.25], ["Zn", "4e", 0, 0.5916, 0.25], ["Ge", "8f", 0.2157, 0.0986, 0.7732], ["O", "8f", 0.1085, 0.4076, 0.1343], ["O", "8f", 0.1372, 0.2631, 0.6564], ["O", "8f", 0.1413, 0.0294, 0.0153]], "relaxed_in": "r²SCAN", "starting_structure": "a measured one from the Crystallography Open Database"}, "values": {"host_band_gap_eV": 4.5, "stable_charges": [1, -1], "further_charges_may_be_stable": true, "transition_levels": [{"charges": "+1/-1", "above_valence_band_eV": 3.52, "below_conduction_band_eV": 0.98}]}, "ground_state": {"method": "r²SCAN", "program": "our DFT code", "energy_above_hull_meV_per_atom": 10, "magnetic_order": "none"}, "notes_on_the_results": {"notes": ["VASP then ran HSE06 on three of the defect's structures and on the perfect cell, with the atoms held. Those are the states that were stable in r²SCAN or might become so, and the hybrid hasn't tested any other charge. The valence-band top is the perfect cell's highest level, moved by r²SCAN's step from its k-point to the true top, and the gap of 4.5 eV is HSE06's by our DFT code.", "As the Fermi level rises through the gap, the defect's charge goes from +1 to −1. (+1/−1) lies 3.52 eV above the valence-band top and 0.98 eV below the conduction-band bottom. It takes more than one electron at once, but there the charge 0 lies 0.09 eV higher, so near that a negative U isn't shown.", "Counting from the valence-band top, the study from r²SCAN's energies, in the same gap, has (+1/−1) at 3.42 eV.", "At a charge of +1, it has 5 O at 1.86 to 2.11 Å, where Ge had 4 O at 1.72 to 1.81 Å, and lies 0.4 Å off the site, and one O atom has moved 0.8 Å towards the defect's site. At a charge of −1, it has 4 O at 1.96 to 2.18 Å, where Ge had 4 O at 1.72 to 1.81 Å, and lies 0.6 Å off the site.", "HSE06 often makes so wide a gap too narrow, by a few tenths of an eV or, in the widest, by over 2 eV, so levels may lie further from one edge or both than is given, and one just inside the true gap may be missed."], "on_the_method": {"known_error": "Twenty donors' levels were 0.13 eV from measured ones on average, but the eight deeper than 0.1 eV were 0.3 off and the worst 1.2."}}, "run_times": {"this_property": ["Our DFT code, r²SCAN single point (20 atoms, 45 k-points): 20 s on 4 vCPUs (Intel Xeon Platinum 8488C).", "Our DFT code, HSE06 single point with band energies (20 atoms, 30 k-points, bands at 1 k-point): 74 s on 16 vCPUs (Intel Xeon).", "Our DFT code, r²SCAN single point with band energies (20 atoms, 90 k-points, bands at 4 k-points): 11 s on 4 vCPUs (AMD EPYC).", "Our DFT code, r²SCAN DFPT Γ-point phonons, permittivity and Born charges with their ground state (20 atoms, 45 k-points, further k-points of its own for the field's response): 44 s on 16 vCPUs (AMD EPYC).", "pydefect, finite-size charge corrections, 12 runs: 1 to 3 s each on 4 vCPUs (AMD EPYC), summing to 25 s.", "Its runs, timed or not, include those on the perfect crystal, and the semilocal search for the defect's structures."]}}